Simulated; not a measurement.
{"formula": "Li2FeTeO6", "space_group": "P1", "property": "orbital make-up of the electronic states", "method": {"name": "r²SCAN+U (U = 2.5 eV on Fe), with Löwdin's projections of the states", "program": "our DFT code", "known_error": "In our tests on eleven compounds of Cr to Ni, VASP's U, which acts on other orbitals than our DFT code's, gave the d states 1 to 9 points more of the valence edge, in one made the lowest empty state another band's, and moved the d states' centre up by up to 0.4 eV and the anion's p down by up to 0.6 in the five where those were compared, while another choice of orbitals often changes a share by 10 to 60% of itself."}, "notes": ["Our DFT code projects the states on free atoms' orbitals, made orthogonal by Löwdin's method, and our own script averages over energy, so counts and shares are approximate.", "A shell's centre is the mean energy of the middle 80% of its filled states, over all its element's atoms, and its marks are the means around their 10% and 90% points. Its count includes its share of the bonds, so a formally empty shell has one too.", "What a shell has below the lowest energy that is counted, as in the 2s bands of N, O and F, is left out, so its count can be short.", "Energies are from the valence-band top, and states are counted down to −12 eV, or −17 for Te 5s. A shell may have gaps between its marks, so its centre is a mean and needn't be a level. Weight in a distant band can pull a mark far out, and the centre too.", "The U lowers the filled states of the shell that it acts on and raises the empty ones, so these figures depend on its size.", "The shares of the highest filled and the lowest empty state are means over any states that are degenerate with them. Those within 0.3 eV can differ, since a flatter band nearby can outweigh that state.", "The rest of the states lies in shells that aren't named, such as most elements' outer s, or in no orbital, as between the atoms. Most metals' empty p shells aren't projected on, so their neighbours' counts and shares take in part of that weight.", "These states are calculated without spin–orbit coupling, which would split Te 5p.", "The remaining notes are on the crystal's structure and ground state.", "In our tests on oxides, the gap in r²SCAN with a U missed measured ones by 0.5 eV on average, and was about as often too wide as too narrow.", "r²SCAN+U can choose the wrong magnetic order, or give one to a crystal that really has none."], "caution": "The crystal's structure or ground state is in some doubt; see the notes after the results.", "values": {"filled_shells": {"Fe 3d": {"electrons_per_atom": 5.6, "centre_eV": -5.52, "lower_mark_eV": -7.0, "upper_mark_eV": -1.8}, "Te 5s": {"electrons_per_atom": 0.7, "centre_eV": -9.56, "lower_mark_eV": -9.8, "upper_mark_eV": -6.6}, "Te 5p": {"electrons_per_atom": 1.2, "centre_eV": -5.42, "lower_mark_eV": -6.8, "upper_mark_eV": -2.7}, "O 2p": {"electrons_per_atom": 5.1, "centre_eV": -2.34, "lower_mark_eV": -6.0, "upper_mark_eV": -0.5}}, "shares_within_0.3_eV_of_the_valence_band_top_percent": {"O 2p": 90, "Fe 3d": 7, "the rest": 2}, "shares_within_0.3_eV_of_the_conduction_band_bottom_percent": {"O 2p": 71, "Fe 3d": 23, "Te 5p": 1, "Te 5s": 1, "the rest": 5}, "shares_of_the_highest_filled_state_percent": {"O 2p": 87, "Fe 3d": 10, "the rest": 2}, "shares_of_the_lowest_empty_state_percent": {"O 2p": 70, "Fe 3d": 23, "Te 5p": 2, "the rest": 5}}, "structure": {"cell": {"a": 4.966, "b": 5.015, "c": 5.236, "alpha": 61.95, "beta": 89.9, "gamma": 61.78}, "sites": [["Li", "1a", 0, 0, 0], ["Li", "1a", 0.4838, 0.0253, 0.4794], ["Fe", "1a", 0.2121, 0.5739, 0.6306], ["Te", "1a", 0.7079, 0.5818, 0.1243], ["O", "1a", 0.0843, 0.4797, 0.3508], ["O", "1a", 0.3275, 0.7319, 0.8443], ["O", "1a", 0.4377, 0.7335, 0.3527], ["O", "1a", 0.5942, 0.0636, 0.8574], ["O", "1a", 0.8142, 0.1076, 0.3359], ["O", "1a", 0.9474, 0.4681, 0.8526]], "relaxed_in": "r²SCAN+U (U = 2.5 eV on Fe)", "starting_structure": "a calculated one from the Alexandria database"}, "ground_state": {"method": "r²SCAN+U", "program": "our DFT code", "energy_above_hull_meV_per_atom": 102, "magnetic_order": "antiferromagnetic", "kind_of_order_is_decided_in_this_method": false}, "notes_on_the_results": {"notes": ["The remaining notes are on the crystal's structure and ground state.", "The crystal's relaxation began in space group R3 with 10 atoms in the primitive cell, and didn't keep that symmetry.", "The magnetic order is undecided, since the states that were compared may fill their orbitals differently.", "Against the structure on which the magnetic orders were first compared, the lowest one's relaxation strains the crystal by up to 3.0% and shifts atoms by up to 0.06 Å.", "The electrons with a U may settle in several states, and this is the lowest that a search found in this cell."]}, "run_times": {"this_property": ["Our DFT code, r²SCAN+U single point with density of states (20 atoms, 144 k-points, 968-point k-mesh for the density of states, spin-polarised): 2.7 min on 16 vCPUs (AMD EPYC)."]}}